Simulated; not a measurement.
{"formula": "KNd(CO3)2", "space_group": "Pmn2_1", "property": "effective masses", "method": {"name": "r²SCAN without spin–orbit coupling or phonons, as the bare bands' conductivity masses, averaged over each edge's carriers at 300 K", "program": "Our DFT code and BoltzTraP2 26.3.1"}, "notes": ["A carrier's mass is the harmonic mean over directions.", "The distance to the next band is the least at one k-point, among the states within 0.1 eV of the edge.", "Real 4f levels, which are left out, can lie within the gap, and then take the place of a band edge.", "Values are capped at 50 mₑ. A heavier mass is only rough, and the interpolation's noise can make it far too light.", "Coordinates of k are in the reciprocal axes of the conventional cell.", "The remaining notes are on the crystal's structure and ground state.", "Nd is calculated as trivalent, with its 4f electrons held in the core, so their moment and levels are left out. Its PAW file is pslibrary's, regenerated with an added f projector that was set by agreement with VASP.", "The gap in r²SCAN is usually too narrow, but the 4f levels that are left out, above all Pr's and Tb's, can really lie inside a wide gap, and make the real one narrower still."], "caution": "Some of these results are doubtful; see the notes after them.", "values": {"electron_mass_mₑ": 2.1, "electron_masses_by_direction_mₑ": {"along b": 1.6, "along a": 1.8, "along c": 4.8}, "electron_density_of_states_mass_mₑ": 2.3, "effective_density_of_conduction_states_at_300_K_per_cm3": 8.6e+19, "conduction_bottom_at": "zone-boundary point k = (0, 0.5, 0)", "distance_to_the_next_conduction_band_eV": 0.05, "hole_mass_mₑ": 5.3, "hole_masses_by_direction_mₑ": {"along b": 1.8, "along c": "over 50", "along a": "over 50"}, "hole_density_of_states_mass_mₑ": 11, "effective_density_of_valence_states_at_300_K_per_cm3": 9.5e+20, "valence_top_at": "Γ", "distance_to_the_next_valence_band_eV": 0.0}, "structure": {"cell": {"a": 9.754, "b": 6.495, "c": 8.538}, "sites": [["K", "4b", 0.2377, 0.0456, 0], ["Nd", "2a", 0, 0.4666, 0.2325], ["Nd", "2a", 0, 0.5317, 0.7343], ["C", "2a", 0, 0.9091, 0.2305], ["C", "2a", 0, 0.9734, 0.7454], ["C", "4b", 0.2496, 0.5376, 0.9253], ["O", "2a", 0, 0.1048, 0.2122], ["O", "2a", 0, 0.1696, 0.7504], ["O", "2a", 0, 0.8667, 0.8729], ["O", "2a", 0, 0.8762, 0.6131], ["O", "4b", 0.1137, 0.8079, 0.2381], ["O", "4b", 0.1337, 0.4713, 0.4923], ["O", "4b", 0.1387, 0.4651, 0.984], ["O", "4b", 0.2455, 0.6164, 0.7863]], "relaxed_in": "r²SCAN", "starting_structure": "a calculated one from the Materials Project"}, "ground_state": {"method": "r²SCAN", "program": "our DFT code", "energy_above_hull_meV_per_atom": 0, "magnetic_order_without_4f_moments": "none"}, "notes_on_the_results": {"notes": ["Holes, whose edge lies at Γ: 1.81 mₑ along b, 100 along c and 250 along a, with a harmonic mean of 5.30. Their density-of-states mass, with all bands and valleys, is 11.2 mₑ. At the edge's own wavevector, the next band lies 0.01 eV lower. Among the states within 0.1 eV of the edge, that vertical distance falls to zero."], "on_the_method": {"known_error": "We have no test on bands as narrow as its holes', whose masses depend strongly on the functional, and whose real carriers often hop as small polarons."}}, "run_times": {"this_property": ["Our DFT code, r²SCAN single point with band energies, 5 runs (40 atoms, 24 k-points): from 23 s (bands at 30 k-points) to 2.2 min (bands at 320 k-points) on 16 vCPUs (AMD EPYC), summing to 7.5 min.", "BoltzTraP2, band interpolation and Boltzmann transport (40 atoms, 9 bands, 422 irreducible k-points): 3 s on 4 vCPUs (Intel Xeon).", "Together these used 2.0 vCPU-hours."]}}